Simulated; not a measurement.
{"formula": "Zr4Te5Se", "space_group": "C2/m", "property": "electric field gradients and quadrupole couplings", "method": {"name": "r²SCAN+rVV10", "program": "dft", "known_error": "In our tests on 74 crystals, 83 quadrupole couplings of various elements lay typically 10% from the measured ones, and within 25% four times in five, though small ones can be far off."}, "notes": ["The gradients are for atoms at rest. Vzz is the tensor's principal value of largest size. A coupling is the size of eQVzz/h, for the isotope's tabulated quadrupole moment Q (Stone, IAEA, INDC(NDS)-0833, 2021). A site's number counts its element's sites in the structure's order.", "Spin–orbit coupling is left out, which can move the gradients at and beside Te. In our tests it moved some heavy elements' by next to nothing, and Bi's in Bi₂Se₃ by over half.", "At Te1, Te2, Te3 and Se, a coarser mesh of k-points may change the gradient by up to a quarter, or by 0.04 × 10²¹ V/m² where it is small."], "caution": "Some of these results are doubtful; see the notes after them.", "values": {"sites": {"Zr1": {"Vzz_1e21_V_per_m2": 5.0, "asymmetry": 0.67, "Vzz_axis": "towards a neighbouring Se", "isotope": "91Zr", "quadrupole_coupling_size_MHz": 21.3, "highest_NQR_line_MHz": 5.95}, "Zr2": {"Vzz_1e21_V_per_m2": -4.32, "asymmetry": 0.43, "Vzz_axis": "towards a neighbouring Te", "isotope": "91Zr", "quadrupole_coupling_size_MHz": 18.4, "highest_NQR_line_MHz": 5.33}, "Te1": {"Vzz_1e21_V_per_m2": -22.7, "asymmetry": 0.25}, "Te2": {"Vzz_1e21_V_per_m2": 7.34, "asymmetry": 0.4}, "Te3": {"Vzz_1e21_V_per_m2": -3.01, "asymmetry": 0.88}, "Se": {"Vzz_1e21_V_per_m2": -1.81, "asymmetry": 0.07}}}, "structure": {"cell": {"a": 17.542, "b": 3.952, "c": 8.027, "beta": 102.26}, "sites": [["Zr", "4i", 0.1532, 0, 0.5735], ["Zr", "4i", 0.4994, 0, 0.7227], ["Te", "2a", 0, 0, 0], ["Te", "4i", 0.3283, 0, 0.6844], ["Te", "4i", 0.3337, 0, 0.16], ["Se", "2c", 0, 0, 0.5]], "relaxed_in": "r²SCAN+rVV10", "starting_structure": "a calculated one from the Alexandria database"}, "ground_state": {"method": "r²SCAN+rVV10", "program": "dft", "energy_above_hull_meV_per_atom": 77, "magnetic_order": "none"}, "notes_on_the_results": {"notes": ["Where the asymmetry is near 1, Vzz's sign and axis say little."]}, "run_times": {"this_property": ["r²SCAN+rVV10 single point with electric field gradients, 2 runs (10 atoms): 21 s (756 k-points) and 44 s (1,728 k-points) on 16 vCPUs (AMD EPYC)."]}}